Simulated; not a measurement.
{"formula": "Cs2AgPbF6", "space_group": "Fm-3m", "property": "electric field gradients and quadrupole couplings", "method": {"name": "r²SCAN", "program": "dft", "known_error": "In our tests on 74 crystals, 83 quadrupole couplings of various elements lay typically 10% from the measured ones, and within 25% four times in five, though small ones can be far off."}, "notes": ["The gradients are for atoms at rest. Vzz is the tensor's principal value of largest size.", "Spin–orbit coupling is left out, which can move the gradients at and beside Pb. In our tests it moved some heavy elements' by next to nothing, and Bi's in Bi₂Se₃ by over half."], "caution": "Some of these results are doubtful; see the notes after them.", "structure": {"cell": {"a": 9.216}, "sites": [["Cs", "8c", 0.25, 0.25, 0.25], ["Ag", "4a", 0, 0, 0], ["Pb", "4b", 0.5, 0.5, 0.5], ["F", "24e", 0.2495, 0, 0]], "relaxed_in": "r²SCAN", "starting_structure": "a calculated one from the Open Quantum Materials Database"}, "values": {"sites": {"Cs": {"Vzz_1e21_V_per_m2": 0.0}, "Ag": {"Vzz_1e21_V_per_m2": null}, "Pb": {"Vzz_1e21_V_per_m2": null}, "F": {"Vzz_1e21_V_per_m2": 10.1, "asymmetry": 0.0, "Vzz_axis": "along ⟨100⟩ (along its bonds to Ag and Pb)"}}}, "ground_state": {"method": "r²SCAN", "program": "dft", "energy_above_hull_meV_per_atom": 6, "magnetic_order": "none"}, "notes_on_the_results": {"notes": ["In 10²¹ V/m², Vzz comes out as −0.09 (asymmetry 0.01) at Ag and +0.03 (asymmetry 0.38) at Pb. That isn't given as a value, since it changes much with the k-points.", "Among the atoms of F, Vzz lies along 3 different directions.", "By Löwdin's projections, F's p orbital along the axis of Vzz holds 1.77 electrons, and the two across it 1.92 each on average. These counts move charge from anions to cations, so they compare only between sites with like neighbours, and to about 0.03 electron. In our tests an imbalance of under 0.2 electron followed the gradient poorly.", "The remaining notes are on the crystal's structure and ground state.", "The crystal's relaxation began in space group Immm with 10 atoms in the primitive cell, and ended within 0.03 Å of the higher symmetry of space group Fm-3m.", "In our runs, under 1% of the halogen-rich crystals that began from a measured structure were metals without moments. So the real crystal may distort, split its valences or take moments, and have a gap, though HSE06 seldom opened one in such a metal's own structure."]}, "run_times": {"this_property": ["r²SCAN single point with electric field gradients, 2 runs (10 atoms): 8 s (10×10×10 k-mesh) and 26 s (1,944 k-points) on 16 vCPUs.", "r²SCAN single point (10 atoms, 480 k-points): 18 s on 16 vCPUs (AMD EPYC).", "Together these used 14 vCPU-minutes."]}}